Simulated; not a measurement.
{"material": "Os(0001) on ScB₂(10−11) (aluminium diboride structure)", "family": "metal films on borides", "design": {"metal": "Os(0001)", "substrate": "ScB2(10-11)"}, "interface": "Os(0001) on ScB₂(10−11) (aluminium diboride structure)", "metal_structure": "hcp", "model": "A clean film on a clean face, at 0 K. It is strained to a common cell with at least six of its atoms to a layer, and never to a smaller one or a multiple of that, even where the two lattices match, so it usually meets the face at many different sites. The work of adhesion is the work to part them, or twice the metal's surface energy if that is less. The contact angle follows from it by the Young–Dupré equation.", "method": "r²SCAN+rVV10 with PAW at 450 eV, in the DFT code. The learned potential PET-MAD searched for the face's reconstruction and the film's placing, and DFT relaxed the lowest that it found, with the ceramic's lower half held and the film's outer layers rigid. There is no dipole correction. Each material's crystal and surface energy, and an insulator's band edges, were calculated once beforehand, and aren't among this design's timed runs.", "check_against_measurements": {"summary": "The work of adhesion was compared with published wetting, mostly read at second hand (Samsonov 1973, Passerone 2006 and 2007, and others). Nearly all is of liquid drops, whose works were divided by 0.78, the median ratio of the liquids' measured tensions to the calculated surface energies. On 18 pairs, changes were 1.21 J/m² off, against 1.36 for predicting none. All 18 were calculated to wet fully, though 13 were measured at over 90°, perhaps on oxidised faces. Each value is then twice the metal's surface energy, whatever the substrate. With one disputed pair, Cu on TiB₂, the method is no better than predicting no change. The height is unchecked. Those pairs are all on TiB₂, ZrB₂ and HfB₂, so the other borides are unchecked, as are films of Sb, Bi and compounds.", "properties": {"work of adhesion": {"bar": "missed, with an error in a change of 1.21 J/m² where at most 0.45 was allowed, and 55% of signs right where 80% were needed", "least_change_taken_as_resolved": "1.3 J/m²"}}}, "work_of_adhesion_J_per_m2": 4.2, "work_to_part_J_per_m2": 4.2, "work_to_part_before_sides_relax_J_per_m2": 5.18, "work_to_part_by_PET_MAD_J_per_m2": 3.67, "given_back_as_sides_relax_J_per_m2": {"film": 0.48, "ceramic": 0.5}, "contact_angle_degrees": 81, "metal_surface_energy_J_per_m2": 3.64, "ceramic_surface_energy_mean_of_both_faces_J_per_m2": 2.68, "first_layer_above_highest_ceramic_atom_angstrom": 1.78, "first_layer_to_nearest_ceramic_atom": {"Os–B": {"least_angstrom": 2.11, "mean_angstrom": 2.41, "film_atoms": 13, "film_atoms_near_the_least": 9, "near_means_within_angstrom": 0.35}, "Os–Sc": {"least_angstrom": 2.53, "mean_angstrom": 2.81, "film_atoms": 13, "film_atoms_near_the_least": 9, "near_means_within_angstrom": 0.35}}, "in_the_top_angstrom_of_a_cell_of_the_bare_face": "2 B and 1 Sc", "area_angstrom2": 83.7, "film_principal_strains": [0.0218, -0.0235], "angle_as_laid_between_film_shortest_in_plane_bond_and_face_shortest_repeat_degrees": 22.0, "k_mesh": [5, 2, 1], "crystals": ["ScB₂ is indexed in P6/mmm, with a = 3.139 Å, c = 3.518 Å, as DFT relaxed it. It started from the Crystallography Open Database's entry 1510831, which PET-MAD relaxed first."], "structure_relaxed_by_PET_MAD": {"cell_angstrom": [[-3.67, -2.96, 0.0], [9.941, -14.802, 0.0], [0.0, 0.0, 26.417]], "elements": ["B", "B", "B", "B", "B", "B", "Sc", "Sc", "Sc", "Sc", "Sc", "Sc", "B", "B", "B", "B", "B", "B", "B", "B", "B", "B", "B", "B", "Sc", "Sc", "Sc", "Sc", "Sc", "Sc", "B", "B", "B", "B", "B", "B", "B", "B", "B", "B", "B", "B", "Sc", "Sc", "Sc", "Sc", "Sc", "Sc", "B", "B", "B", "B", "B", "B", "B", "B", "B", "B", "B", "B", "Sc", "Sc", "Sc", "Sc", "Sc", "Sc", "B", "B", "B", "B", "B", "B", "Os", "Os", "Os", "Os", "Os", "Os", "Os", "Os", "Os", "Os", "Os", "Os", "Os", "Os", "Os", "Os", "Os", "Os", "Os", "Os", "Os", "Os", "Os", "Os", "Os", "Os", "Os", "Os", "Os", "Os", "Os", "Os", "Os", "Os", "Os", "Os", "Os", "Os", "Os", "Os", "Os", "Os", "Os", "Os", "Os", "Os", "Os", "Os", "Os", "Os", "Os", "Os"], "positions_angstrom": [[4.904, -11.584, 5.5], [3.859, -8.624, 5.5], [2.814, -5.664, 5.5], [1.769, -2.703, 5.5], [-2.946, -2.703, 5.5], [5.95, -14.545, 5.5], [3.644, -13.694, 5.573], [2.599, -10.734, 5.573], [1.554, -7.773, 5.573], [0.509, -4.813, 5.573], [-0.536, -1.853, 5.573], [8.359, -13.694, 5.573], [4.926, -9.912, 5.987], [3.881, -6.952, 5.987], [-0.834, -6.952, 5.987], [-1.879, -3.991, 5.987], [7.017, -15.833, 5.987], [5.972, -12.872, 5.987], [6.042, -9.518, 7.416], [1.327, -9.518, 7.416], [0.282, -6.558, 7.416], [-0.763, -3.598, 7.416], [8.132, -15.439, 7.416], [7.087, -12.479, 7.416], [4.695, -11.659, 7.844], [3.65, -8.699, 7.844], [2.605, -5.739, 7.844], [1.56, -2.778, 7.844], [-3.155, -2.778, 7.844], [5.741, -14.62, 7.844], [7.049, -10.828, 8.146], [2.334, -10.828, 8.146], [1.289, -7.868, 8.146], [0.244, -4.908, 8.146], [-0.801, -1.948, 8.146], [8.094, -13.789, 8.146], [4.422, -13.42, 9.6], [3.375, -10.469, 9.605], [2.306, -7.509, 9.621], [1.261, -4.552, 9.616], [0.218, -1.582, 9.566], [5.453, -16.383, 9.571], [5.734, -9.634, 9.963], [0.985, -9.633, 10.006], [-0.071, -6.685, 9.992], [-1.103, -3.706, 9.937], [7.802, -15.556, 9.908], [6.777, -12.584, 9.97], [4.409, -11.774, 10.338], [3.348, -8.818, 10.354], [2.264, -5.87, 10.376], [1.231, -2.868, 10.314], [-3.475, -2.889, 10.272], [5.446, -14.724, 10.31], [5.501, -11.411, 11.778], [4.456, -8.47, 11.772], [3.254, -5.49, 11.874], [-1.396, -5.432, 11.742], [-2.46, -2.502, 11.673], [6.541, -14.36, 11.692], [4.201, -13.533, 12.095], [3.067, -10.533, 12.088], [2.003, -7.648, 12.111], [0.912, -4.599, 12.11], [-0.08, -1.645, 12.04], [8.889, -13.571, 12.076], [5.473, -9.819, 12.451], [4.369, -6.838, 12.623], [-0.427, -6.726, 12.459], [-1.452, -3.694, 12.467], [7.502, -15.667, 12.25], [6.544, -12.728, 12.504], [-0.742, -9.592, 14.437], [0.25, -7.123, 14.484], [-2.562, -7.603, 14.672], [0.935, -11.667, 14.071], [1.951, -9.222, 14.435], [2.757, -13.734, 14.452], [0.15, -14.262, 14.499], [4.538, -15.736, 14.466], [1.954, -16.309, 14.466], [6.567, -17.908, 14.393], [3.782, -18.346, 14.356], [8.328, -20.051, 13.989], [5.562, -20.503, 14.447], [-0.437, -11.193, 16.548], [0.499, -8.71, 16.604], [-2.241, -9.183, 16.646], [1.338, -13.219, 16.584], [2.277, -10.766, 16.551], [3.141, -15.307, 16.614], [4.084, -12.825, 16.584], [5.001, -17.362, 16.527], [5.928, -14.872, 16.579], [6.828, -19.409, 16.55], [4.066, -19.857, 16.533], [-1.274, -6.616, 16.622], [5.822, -21.911, 16.626], [-0.75, -9.682, 18.761], [0.179, -7.177, 18.761], [-2.562, -7.633, 18.761], [1.062, -11.732, 18.761], [1.991, -9.227, 18.761], [2.873, -13.781, 18.761], [0.133, -14.236, 18.761], [4.685, -15.831, 18.761], [1.944, -16.286, 18.761], [6.497, -17.88, 18.761], [3.756, -18.336, 18.761], [8.308, -19.93, 18.761], [5.568, -20.385, 18.761], [-0.456, -11.2, 20.917], [0.473, -8.696, 20.917], [-2.267, -9.151, 20.917], [1.356, -13.25, 20.917], [2.285, -10.745, 20.917], [3.168, -15.299, 20.917], [4.097, -12.794, 20.917], [4.979, -17.349, 20.917], [5.908, -14.844, 20.917], [6.791, -19.398, 20.917], [4.05, -19.854, 20.917], [-1.338, -6.646, 20.917], [5.862, -21.903, 20.917]]}, "structure_relaxed_by_DFT": {"cell_angstrom": [[-3.67, -2.96, 0.0], [9.941, -14.802, 0.0], [0.0, 0.0, 26.417]], "elements": ["B", "B", "B", "B", "B", "B", "Sc", "Sc", "Sc", "Sc", "Sc", "Sc", "B", "B", "B", "B", "B", "B", "B", "B", "B", "B", "B", "B", "Sc", "Sc", "Sc", "Sc", "Sc", "Sc", "B", "B", "B", "B", "B", "B", "B", "B", "B", "B", "B", "B", "Sc", "Sc", "Sc", "Sc", "Sc", "Sc", "B", "B", "B", "B", "B", "B", "B", "B", "B", "B", "B", "B", "Sc", "Sc", "Sc", "Sc", "Sc", "Sc", "B", "B", "B", "B", "B", "B", "Os", "Os", "Os", "Os", "Os", "Os", "Os", "Os", "Os", "Os", "Os", "Os", "Os", "Os", "Os", "Os", "Os", "Os", "Os", "Os", "Os", "Os", "Os", "Os", "Os", "Os", "Os", "Os", "Os", "Os", "Os", "Os", "Os", "Os", "Os", "Os", "Os", "Os", "Os", "Os", "Os", "Os", "Os", "Os", "Os", "Os", "Os", "Os", "Os", "Os", "Os", "Os"], "positions_angstrom": [[4.904, -11.584, 5.5], [3.859, -8.624, 5.5], [2.814, -5.664, 5.5], [1.769, -2.703, 5.5], [-2.946, -2.703, 5.5], [5.95, -14.545, 5.5], [3.644, -13.694, 5.573], [2.599, -10.734, 5.573], [1.554, -7.773, 5.573], [0.509, -4.813, 5.573], [-0.536, -1.853, 5.573], [8.359, -13.694, 5.573], [4.926, -9.912, 5.987], [3.881, -6.952, 5.987], [-0.834, -6.952, 5.987], [-1.879, -3.991, 5.987], [7.017, -15.833, 5.987], [5.972, -12.872, 5.987], [6.042, -9.518, 7.416], [1.327, -9.518, 7.416], [0.282, -6.558, 7.416], [-0.763, -3.598, 7.416], [8.132, -15.439, 7.416], [7.087, -12.479, 7.416], [4.695, -11.659, 7.844], [3.65, -8.699, 7.844], [2.605, -5.739, 7.844], [1.56, -2.778, 7.844], [-3.155, -2.778, 7.844], [5.741, -14.62, 7.844], [7.049, -10.828, 8.146], [2.334, -10.828, 8.146], [1.289, -7.868, 8.146], [0.244, -4.908, 8.146], [-0.801, -1.948, 8.146], [8.094, -13.789, 8.146], [4.414, -13.417, 9.583], [3.377, -10.466, 9.589], [2.303, -7.513, 9.601], [1.267, -4.542, 9.596], [0.22, -1.586, 9.555], [5.456, -16.382, 9.558], [5.726, -9.632, 9.952], [0.986, -9.635, 9.992], [-0.067, -6.678, 9.963], [-1.105, -3.708, 9.934], [7.809, -15.567, 9.891], [6.78, -12.578, 9.961], [4.41, -11.768, 10.303], [3.353, -8.815, 10.333], [2.267, -5.866, 10.342], [1.234, -2.867, 10.308], [-3.474, -2.894, 10.252], [5.45, -14.716, 10.303], [5.521, -11.392, 11.742], [4.467, -8.465, 11.76], [3.299, -5.479, 11.784], [-1.386, -5.438, 11.746], [-2.458, -2.502, 11.661], [6.564, -14.341, 11.667], [4.225, -13.508, 12.081], [3.075, -10.534, 12.072], [2.036, -7.62, 12.085], [0.908, -4.596, 12.077], [-0.077, -1.636, 12.025], [8.916, -13.574, 12.066], [5.439, -9.827, 12.453], [4.387, -6.826, 12.58], [-0.411, -6.755, 12.419], [-1.468, -3.686, 12.498], [7.521, -15.652, 12.212], [6.579, -12.701, 12.473], [-0.675, -9.615, 14.426], [0.296, -7.117, 14.439], [-2.428, -7.625, 14.587], [1.004, -11.68, 14.144], [1.99, -9.215, 14.394], [2.838, -13.744, 14.395], [0.261, -14.26, 14.431], [4.603, -15.721, 14.428], [2.036, -16.306, 14.426], [6.682, -17.907, 14.324], [3.88, -18.342, 14.303], [8.385, -20.051, 14.036], [5.664, -20.517, 14.403], [-0.374, -11.206, 16.525], [0.572, -8.706, 16.566], [-2.188, -9.172, 16.592], [1.417, -13.236, 16.553], [2.362, -10.759, 16.499], [3.227, -15.309, 16.574], [4.15, -12.81, 16.538], [5.082, -17.365, 16.487], [6.005, -14.873, 16.535], [6.895, -19.406, 16.512], [4.144, -19.85, 16.488], [-1.228, -6.636, 16.599], [5.938, -21.915, 16.568], [-0.677, -9.684, 18.674], [0.252, -7.179, 18.674], [-2.488, -7.634, 18.674], [1.135, -11.733, 18.674], [2.064, -9.228, 18.674], [2.947, -13.783, 18.674], [0.206, -14.238, 18.674], [4.758, -15.832, 18.674], [2.018, -16.288, 18.674], [6.57, -17.882, 18.674], [3.829, -18.337, 18.674], [8.382, -19.931, 18.674], [5.641, -20.386, 18.674], [-0.382, -11.202, 20.829], [0.547, -8.697, 20.829], [-2.194, -9.152, 20.829], [1.429, -13.251, 20.829], [2.358, -10.746, 20.829], [3.241, -15.301, 20.829], [4.17, -12.796, 20.829], [5.053, -17.35, 20.829], [5.982, -14.845, 20.829], [6.864, -19.4, 20.829], [4.124, -19.855, 20.829], [-1.265, -6.648, 20.829], [5.935, -21.905, 20.829]]}, "notes_on_the_results": {"warnings": ["The ceramic's top, from which the height is taken, is at its highest B, and 0.34 Å above the bare face's. Of the atoms in its outer 1 Å, 5 of 12 B have risen by 0.18 to 0.34 Å and 2 of 6 Sc have sunk by 0.10 to 0.14 Å. The rest have kept their heights within 0.1 Å."]}, "run_times": ["search of a film's placings with PET-MAD (124 atoms): 130 s on 16 vCPUs (AMD EPYC).", "r²SCAN+rVV10 relaxation of a slab, 5 runs (52 to 124 atoms): 73 to 752 s each on 16 vCPUs (AMD EPYC, Intel Xeon)."]}